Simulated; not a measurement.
{"subject": "Diffusion of F along the Σ11 (113)[1-10] symmetric tilt boundary of Al (fcc)", "series": ["Solutes and the host's own atoms diffusing along the Σ11 (113)[1-10] symmetric tilt boundary of Al (fcc), in which the moving element changes", "Diffusion of F along grain boundaries of Al (fcc), in which the boundary changes", "Diffusion of F along the Σ11 (113)[1-10] symmetric tilt boundary of metals, in which the host changes"], "method": "Plane-wave PAW r²SCAN, at a cutoff of 570 eV, with no spin–orbit coupling, zero-point energy, tunnelling or entropy. The periodic cell has 154 sites and one defect, 9.4 Å from its images. Its size is fixed, as are the atoms at its second boundary, 13.4 Å away. The perfect crystal's cell has 108 sites, and meshes that are about as dense. A learned potential proposed the defect's forms and the hops between them, some of several atoms at once, within about 4.5 Å of the boundary. An optimiser of ours then relaxed on r²SCAN's forces the forms that might be lowest, and the forms and saddles of the lowest routes, aiming at 0.03 eV/Å, on 4 k-points and with a Gaussian smearing of 0.25 eV. Those runs had no spin. It passed by those of the host's hops that the potential, corrected by the case's DFT results, put about 0.3 eV or more under their route's top. Hops in which atoms pass from site to site in a ring round the cell were left out. Each relaxed hop was traced from end to end, in steps that move no atom by more than about 1 Å, so a short one may have no points but its ends and its top. No frequencies were calculated. Each energy is a single point on 24 k-points, with a search for lower electronic states, extrapolated from a smearing of 0.15 eV. There the program solves a few k-points and interpolates to the rest, and the search's trials take a coarser mesh. The other methods are such single points on r²SCAN's deciding structures, on 24 k-points, scaled to their own volume of Al: PBEsol (510 eV, lengths × 1.0048) and RPBE (510 eV, lengths × 1.0177). Lengths, charges and moments are r²SCAN's. A route is a chain of hops that carries F on without end, at least partly along the named direction, and its migration barrier is its highest point over that defect's lowest form. A guest and its vacancy or extra atom travel together, within about half the cell's width, so routes on which they part are left out. Each activation energy counts from the lowest state in its own cell, so where the boundary binds the mover it can have a higher one than the crystal and still carry more. An activation energy adds the cost of forming that defect from the lowest state of F in the same cell, with the host's atoms taken from or given to the perfect crystal.", "known_errors": "In random cases without a gap, a second search, twice as hard and on another potential, changed the easiest direction's value by 0.03 eV on average (2% of the mean value), and by over 0.1 eV in 4 of 32, and the other direction's by 0.02 eV on average (1% of the mean value), and by over 0.1 eV in 3 of 32. In tests, mostly of metals' grain boundaries, a new search in a cell of about twice the area changed the easiest direction's value by 0.15 eV on average (8% of the mean value), and by over 0.1 eV in 7 of 12, and the other direction's by 0.13 eV on average (6% of the mean value), and by over 0.1 eV in 3 of 11. One ordered boundary or interface at 0 K isn't a real one, which is more disordered and has many routes.", "lab_check": "This sort missed its lab check, of activation energies in metals. Differences between guests in one metal were off by 0.41 eV, or 148% of their measured size. Differences between metals' self-diffusion were off by 0.50 eV, or 54% of their measured size. Most guests' measurements are of the triple product, which includes segregation, and were compared with the route's top over the guest in the perfect crystal. The median of three of our higher-energy boundaries stood for a polycrystal. Each was taken in its easiest direction, though a real polycrystal needs the harder ones too.", "clean_boundary": {"method": "r²SCAN", "crystal": "fcc", "sigma": 11, "disorientation_deg": 50.48, "energy_J_m2": 0.238, "excess_volume_A": 0.19, "work_of_separation_J_m2": 1.95, "roomiest_hole_radius_A": 2.15, "roomiest_hole_radius_in_the_bulk_A": 2.0, "repeat_in_coincidence_cells": 1, "found_by": "A search of 2,033 trials on interatomic potentials, ranked by the learned PET-MAD, varied the grains' slide, the boundary's number of atoms and its repeat, at the crystal's composition. r²SCAN relaxed the lowest candidates, and this is the lowest of those that ended soundly, or the simplest that ties with it."}, "in_the_perfect_crystal": [{"defect": "F on a site", "searched": {"PET-MAD": {"starts": 5, "forms": 1}, "r²SCAN": {"forms": 1}}, "forms": [{"form": "A", "F": {"neighbours_A": {"Al": [1.94, 1.94, 1.94]}, "next_atom_beyond_those_A": 3.23, "Voronoi_volume_A3": 14.9, "from_the_nearest_Al_site_A": 1.55}, "over_the_lowest_form_eV": {"r²SCAN": 0.0}}], "lowest_form_over_the_lowest_state_of_F_here_eV": {"r²SCAN": 0.0, "PBEsol": 0.0, "RPBE": 0.0}}, {"defect": "F in place of Al, with one Al vacancy", "searched": {"PET-MAD": {"starts": 20, "forms": 9, "paths": 251}, "r²SCAN": {"forms": 3, "paths": 5, "further_tops_looked_at": 5}}, "forms": [{"form": "A", "F": {"neighbours_A": {"Al": [1.83, 1.83]}, "next_atom_beyond_those_A": 3.18, "Voronoi_volume_A3": 18.3, "from_the_nearest_Al_site_A": 1.66}, "emptiest_Al_site_before_it_was_emptied": {"neighbours_A": {"Al": [2.82, 2.82, 2.82, 2.82, 2.82, 2.82, 2.82, 2.82, 2.82, 2.82, 2.82, 2.82]}, "next_atom_beyond_those_A": 3.99, "Voronoi_volume_A3": 15.9}, "nearest_atom_to_that_site_now_A": 1.66, "F_to_that_A": 1.66, "over_the_lowest_form_eV": {"r²SCAN": 0.0}}], "lowest_form_over_the_lowest_state_of_F_here_eV": {"r²SCAN": 0.1, "PBEsol": 0.21, "RPBE": 0.05}, "main_hops": [{"hop": 1, "between_forms": ["A", "A"], "atoms_that_move_A": [["Al", 2.83]], "Al_at_the_top": {"neighbours_A": {"F": [1.89]}, "next_atom_beyond_those_A": 2.55, "Voronoi_volume_A3": 18.1}, "top_over_its_two_ends_eV": {"r²SCAN": [1.01, 1.01]}, "top_over_the_lowest_form_eV": {"r²SCAN": 1.01}}], "lowest_route_in_any_direction": {"hops_in_a_repeat": 6, "repeat_A": 2.83, "highest_hop": 1, "migration_barrier_eV": {"r²SCAN": 1.01, "PBEsol": 0.84, "RPBE": 0.87}}}, {"defect": "F as an interstitial", "searched": {"PET-MAD": {"starts": 19, "forms": 1, "paths": 5}, "r²SCAN": {"forms": 1, "paths": 1}}, "forms": [{"form": "A", "F": {"neighbours_A": {"Al": [1.99, 2.0, 2.0, 2.0]}, "next_atom_beyond_those_A": 3.3, "Voronoi_volume_A3": 11.7}, "over_the_lowest_form_eV": {"r²SCAN": 0.0}}], "lowest_form_over_the_lowest_state_of_F_here_eV": {"r²SCAN": 0.3, "PBEsol": 0.15, "RPBE": 0.28}, "main_hops": [{"hop": 1, "between_forms": ["A", "A"], "atoms_that_move_A": [["F", 2.0]], "F_at_the_top": {"neighbours_A": {"Al": [1.79, 1.79]}, "next_atom_beyond_those_A": 2.63, "Voronoi_volume_A3": 11.7}, "top_over_its_two_ends_eV": {"r²SCAN": [0.57, 0.57]}, "top_over_the_lowest_form_eV": {"r²SCAN": 0.57}}], "lowest_route_in_any_direction": {"hops_in_a_repeat": 2, "repeat_A": 2.83, "highest_hop": 1, "migration_barrier_eV": {"r²SCAN": 0.57, "PBEsol": 0.49, "RPBE": 0.43}}}], "at_the_boundary": [{"defect": "F on a site", "searched": {"PET-MAD": {"starts": 20, "forms": 4}, "r²SCAN": {"forms": 2}}, "forms": [{"form": "A", "F": {"height_A": 0.26, "neighbours_A": {"Al": [1.81, 1.86]}, "next_atom_beyond_those_A": 3.02, "Voronoi_volume_A3": 16.3, "from_the_nearest_Al_site_A": 1.33}, "over_the_lowest_form_eV": {"r²SCAN": 0.0}}], "lowest_form_over_the_lowest_state_of_F_here_eV": {"r²SCAN": 0.0, "PBEsol": 0.0, "RPBE": 0.0}}, {"defect": "F in place of Al, with one Al vacancy", "searched": {"PET-MAD": {"starts": 103, "forms": 112, "paths": 1078}, "r²SCAN": {"forms": 39, "paths": 25, "further_tops_looked_at": 66}}, "forms": [{"form": "A", "F": {"height_A": 2.03, "neighbours_A": {"Al": [1.83, 1.84]}, "next_atom_beyond_those_A": 3.25, "Voronoi_volume_A3": 18.5, "from_the_nearest_Al_site_A": 1.61}, "emptiest_Al_site_before_it_was_emptied": {"height_A": 1.34, "neighbours_A": {"Al": [2.67, 2.79, 2.8, 2.8, 2.8, 2.8, 2.82, 2.82, 2.87, 2.9, 2.9]}, "next_atom_beyond_those_A": 3.89, "Voronoi_volume_A3": 16.5}, "nearest_atom_to_that_site_now_A": 1.63, "F_to_that_A": 1.63, "over_the_lowest_form_eV": {"r²SCAN": 0.0}}, {"form": "B", "F": {"height_A": 1.38, "neighbours_A": {"Al": [1.85, 1.85]}, "next_atom_beyond_those_A": 3.17, "Voronoi_volume_A3": 19.4, "from_the_nearest_Al_site_A": 1.63}, "emptiest_Al_site_before_it_was_emptied": {"height_A": 1.34, "neighbours_A": {"Al": [2.67, 2.79, 2.8, 2.8, 2.8, 2.8, 2.82, 2.82, 2.87, 2.9, 2.9]}, "next_atom_beyond_those_A": 3.89, "Voronoi_volume_A3": 16.5}, "nearest_atom_to_that_site_now_A": 1.67, "F_to_that_A": 1.67, "over_the_lowest_form_eV": {"r²SCAN": 0.08}}, {"form": "C", "F": {"height_A": 0.3, "neighbours_A": {"Al": [1.81, 1.87]}, "next_atom_beyond_those_A": 2.97, "Voronoi_volume_A3": 17.4, "from_the_nearest_Al_site_A": 1.28}, "emptiest_Al_site_before_it_was_emptied": {"height_A": 1.34, "neighbours_A": {"Al": [2.67, 2.79, 2.8, 2.8, 2.8, 2.8, 2.82, 2.82, 2.87, 2.9, 2.9]}, "next_atom_beyond_those_A": 3.89, "Voronoi_volume_A3": 16.5}, "nearest_atom_to_that_site_now_A": 2.53, "F_to_that_A": 3.04, "over_the_lowest_form_eV": {"r²SCAN": 0.26}}, {"form": "D", "F": {"height_A": 0.26, "neighbours_A": {"Al": [1.81, 1.86]}, "next_atom_beyond_those_A": 3.01, "Voronoi_volume_A3": 16.4, "from_the_nearest_Al_site_A": 1.32}, "emptiest_Al_site_before_it_was_emptied": {"height_A": 1.34, "neighbours_A": {"Al": [2.67, 2.79, 2.8, 2.8, 2.8, 2.8, 2.82, 2.82, 2.87, 2.9, 2.9]}, "next_atom_beyond_those_A": 3.89, "Voronoi_volume_A3": 16.5}, "nearest_atom_to_that_site_now_A": 2.5, "F_to_that_A": 5.81, "over_the_lowest_form_eV": {"r²SCAN": 0.28}}, {"form": "E", "F": {"height_A": 0.25, "neighbours_A": {"Al": [1.81, 1.86]}, "next_atom_beyond_those_A": 3.01, "Voronoi_volume_A3": 16.3, "from_the_nearest_Al_site_A": 1.34}, "emptiest_Al_site_before_it_was_emptied": {"height_A": 1.34, "neighbours_A": {"Al": [2.67, 2.79, 2.8, 2.8, 2.8, 2.8, 2.82, 2.82, 2.87, 2.9, 2.9]}, "next_atom_beyond_those_A": 3.89, "Voronoi_volume_A3": 16.5}, "nearest_atom_to_that_site_now_A": 2.51, "F_to_that_A": 5.9, "over_the_lowest_form_eV": {"r²SCAN": 0.29}}, {"form": "F", "F": {"height_A": 0.02, "neighbours_A": {"Al": [1.94, 1.99, 2.02]}, "next_atom_beyond_those_A": 3.31, "Voronoi_volume_A3": 17.4, "from_the_nearest_Al_site_A": 1.76}, "emptiest_Al_site_before_it_was_emptied": {"height_A": 1.34, "neighbours_A": {"Al": [2.67, 2.79, 2.8, 2.8, 2.8, 2.8, 2.82, 2.82, 2.87, 2.9, 2.9]}, "next_atom_beyond_those_A": 3.89, "Voronoi_volume_A3": 16.5}, "nearest_atom_to_that_site_now_A": 1.98, "F_to_that_A": 1.98, "over_the_lowest_form_eV": {"r²SCAN": 0.41}}, {"form": "G", "F": {"height_A": 0.01, "neighbours_A": {"Al": [1.82, 1.83]}, "next_atom_beyond_those_A": 3.09, "Voronoi_volume_A3": 16.6, "from_the_nearest_Al_site_A": 1.46, "Bader_charge_e": -1.04}, "emptiest_Al_site_before_it_was_emptied": {"height_A": 1.34, "neighbours_A": {"Al": [2.67, 2.79, 2.8, 2.8, 2.8, 2.8, 2.82, 2.82, 2.87, 2.9, 2.9]}, "next_atom_beyond_those_A": 3.89, "Voronoi_volume_A3": 16.5}, "nearest_atom_to_that_site_now_A": 2.52, "F_to_that_A": 5.72, "over_the_lowest_form_eV": {"r²SCAN": 0.52}}, {"form": "H", "F": {"height_A": 1.3, "neighbours_A": {"Al": [1.92, 2.0, 2.0]}, "next_atom_beyond_those_A": 3.24, "Voronoi_volume_A3": 16.2, "from_the_nearest_Al_site_A": 1.53}, "emptiest_Al_site_before_it_was_emptied": {"height_A": 1.34, "neighbours_A": {"Al": [2.67, 2.79, 2.8, 2.8, 2.8, 2.8, 2.82, 2.82, 2.87, 2.9, 2.9]}, "next_atom_beyond_those_A": 3.89, "Voronoi_volume_A3": 16.5}, "nearest_atom_to_that_site_now_A": 2.53, "F_to_that_A": 5.17, "over_the_lowest_form_eV": {"r²SCAN": 0.77}}, {"form": "I", "F": {"height_A": 1.28, "neighbours_A": {"Al": [1.94, 1.95, 2.05]}, "next_atom_beyond_those_A": 3.2, "Voronoi_volume_A3": 16.6, "from_the_nearest_Al_site_A": 1.47}, "emptiest_Al_site_before_it_was_emptied": {"height_A": 1.34, "neighbours_A": {"Al": [2.67, 2.79, 2.8, 2.8, 2.8, 2.8, 2.82, 2.82, 2.87, 2.9, 2.9]}, "next_atom_beyond_those_A": 3.89, "Voronoi_volume_A3": 16.5}, "nearest_atom_to_that_site_now_A": 2.48, "F_to_that_A": 3.18, "over_the_lowest_form_eV": {"r²SCAN": 0.78}}], "lowest_form_over_the_lowest_state_of_F_here_eV": {"r²SCAN": 0.38, "PBEsol": 0.45, "RPBE": 0.32}, "main_hops": [{"hop": 1, "between_forms": ["E", "D"], "atoms_that_move_A": [["Al", 2.34]], "Al_at_the_top": {"height_A": 0.02, "neighbours_A": {"Al": [2.63, 2.72, 2.72, 3.01, 3.03, 3.05, 3.07]}, "next_atom_beyond_those_A": 3.42, "Voronoi_volume_A3": 21.1}, "top_over_its_two_ends_eV": {"r²SCAN": [0.34, 0.35]}, "top_over_the_lowest_form_eV": {"r²SCAN": 0.63}}, {"hop": 2, "between_forms": ["one that isn't listed", "E"], "atoms_that_move_A": [["Al", 2.69], ["Al", 1.51]], "Al_at_the_top": {"height_A": 1.13, "neighbours_A": {"Al": [2.64, 2.65, 2.7, 2.72, 2.83, 2.84, 2.92, 2.95]}, "next_atom_beyond_those_A": 3.25, "Voronoi_volume_A3": 18.4}, "top_over_the_lowest_form_eV": {"r²SCAN": 0.63}}, {"hop": 3, "between_forms": ["F", "C"], "atoms_that_move_A": [["F", 1.77]], "F_at_the_top": {"height_A": 0.42, "neighbours_A": {"Al": [1.75]}, "next_atom_beyond_those_A": 2.46, "Voronoi_volume_A3": 18.3, "Bader_charge_e": -1.0}, "top_over_its_two_ends_eV": {"r²SCAN": [0.23, 0.38]}, "top_over_the_lowest_form_eV": {"r²SCAN": 0.64}}, {"hop": 4, "between_forms": ["I", "one that isn't listed"], "atoms_that_move_A": [["F", 1.75]], "F_at_the_top": {"height_A": 1.15, "neighbours_A": {"Al": [1.77]}, "next_atom_beyond_those_A": 2.27, "Voronoi_volume_A3": 18.2}, "top_over_the_lowest_form_eV": {"r²SCAN": 0.88}}, {"hop": 5, "between_forms": ["one that isn't listed", "one that isn't listed"], "atoms_that_move_A": [["Al", 2.66]], "Al_at_the_top": {"height_A": 1.7, "neighbours_A": {"Al": [2.64, 2.65, 2.74, 2.84, 2.92, 3.01, 3.27], "F": [3.0]}, "next_atom_beyond_those_A": 3.31, "Voronoi_volume_A3": 20.6}, "top_over_the_lowest_form_eV": {"r²SCAN": 0.93}}, {"hop": 6, "between_forms": ["I", "H"], "atoms_that_move_A": [["Al", 2.68]], "Al_at_the_top": {"height_A": 1.11, "neighbours_A": {"Al": [2.64, 2.66, 2.68, 2.69, 2.87, 2.87, 2.96, 3.17, 3.27]}, "next_atom_beyond_those_A": 3.38, "Voronoi_volume_A3": 19.3}, "top_over_its_two_ends_eV": {"r²SCAN": [0.17, 0.18]}, "top_over_the_lowest_form_eV": {"r²SCAN": 0.95}}, {"hop": 7, "between_forms": ["H", "G"], "atoms_that_move_A": [["F", 1.44]], "F_at_the_top": {"height_A": 0.61, "neighbours_A": {"Al": [1.77]}, "next_atom_beyond_those_A": 2.48, "Voronoi_volume_A3": 17.0, "Bader_charge_e": -1.01}, "top_over_its_two_ends_eV": {"r²SCAN": [0.18, 0.43]}, "top_over_the_lowest_form_eV": {"r²SCAN": 0.95}}], "lowest_route_along_[1-10]": {"hops_in_a_repeat": 10, "repeat_A": {"[1-10]": 2.83, "[33-2]": 0.0}, "highest_hop": 3, "migration_barrier_eV": {"r²SCAN": 0.64, "PBEsol": 0.54, "RPBE": 0.51}}, "lowest_route_along_[33-2]": {"hops_in_a_repeat": 19, "repeat_A": {"[1-10]": 1.41, "[33-2]": 4.68}, "highest_hop": 7, "migration_barrier_eV": {"r²SCAN": 0.95, "PBEsol": 0.83, "RPBE": 0.8}}}, {"defect": "F as an interstitial", "searched": {"PET-MAD": {"starts": 62, "forms": 10, "paths": 156}, "r²SCAN": {"forms": 4, "paths": 7, "further_tops_looked_at": 4}}, "forms": [{"form": "A", "F": {"height_A": 0.01, "neighbours_A": {"Al": [1.87, 1.87, 1.95]}, "next_atom_beyond_those_A": 3.13, "Voronoi_volume_A3": 12.9, "Bader_charge_e": -1.1}, "over_the_lowest_form_eV": {"r²SCAN": 0.0}}, {"form": "B", "F": {"height_A": 0.81, "neighbours_A": {"Al": [1.92, 1.93, 1.96]}, "next_atom_beyond_those_A": 2.47, "Voronoi_volume_A3": 12.3}, "over_the_lowest_form_eV": {"r²SCAN": 0.46}}, {"form": "C", "F": {"height_A": 0.54, "neighbours_A": {"Al": [1.93, 1.95, 1.95]}, "next_atom_beyond_those_A": 2.63, "Voronoi_volume_A3": 12.1}, "over_the_lowest_form_eV": {"r²SCAN": 0.55}}], "lowest_form_over_the_lowest_state_of_F_here_eV": {"r²SCAN": 0.29, "PBEsol": 0.17, "RPBE": 0.31}, "main_hops": [{"hop": 1, "between_forms": ["A", "C"], "atoms_that_move_A": [["F", 2.15]], "F_at_the_top": {"height_A": 0.01, "neighbours_A": {"Al": [1.86, 1.87]}, "next_atom_beyond_those_A": 2.27, "Voronoi_volume_A3": 12.3, "Bader_charge_e": -1.12}, "top_over_its_two_ends_eV": {"r²SCAN": [0.66, 0.11]}, "top_over_the_lowest_form_eV": {"r²SCAN": 0.66}}, {"hop": 2, "between_forms": ["A", "B"], "atoms_that_move_A": [["F", 2.35]], "F_at_the_top": {"height_A": 0.94, "neighbours_A": {"Al": [1.81, 1.88]}, "next_atom_beyond_those_A": 2.41, "Voronoi_volume_A3": 12.4}, "top_over_its_two_ends_eV": {"r²SCAN": [0.75, 0.29]}, "top_over_the_lowest_form_eV": {"r²SCAN": 0.75}}, {"hop": 3, "between_forms": ["B", "C"], "atoms_that_move_A": [["F", 2.47]], "F_at_the_top": {"height_A": 0.51, "neighbours_A": {"Al": [1.81, 1.86]}, "next_atom_beyond_those_A": 2.58, "Voronoi_volume_A3": 12.6}, "top_over_its_two_ends_eV": {"r²SCAN": [0.44, 0.35]}, "top_over_the_lowest_form_eV": {"r²SCAN": 0.9}}], "lowest_route_along_[1-10]": {"hops_in_a_repeat": 2, "repeat_A": {"[1-10]": 2.82, "[33-2]": 0.0}, "highest_hop": 1, "migration_barrier_eV": {"r²SCAN": 0.66, "PBEsol": 0.51, "RPBE": 0.49}}, "lowest_route_along_[33-2]": {"hops_in_a_repeat": 3, "repeat_A": {"[1-10]": 4.24, "[33-2]": 4.68}, "highest_hop": 3, "migration_barrier_eV": {"r²SCAN": 0.9, "PBEsol": 0.73, "RPBE": 0.67}}}], "result": {"in the perfect crystal": {"carried_in_r²SCAN_by": "F as an interstitial", "activation_energy_eV": {"r²SCAN": 0.86, "PBEsol": 0.64, "RPBE": 0.71}}, "along [1-10]": {"carried_in_r²SCAN_by": "F as an interstitial", "activation_energy_eV": {"r²SCAN": 0.94, "PBEsol": 0.68, "RPBE": 0.8}}, "along [33-2]": {"carried_in_r²SCAN_by": "F as an interstitial", "activation_energy_eV": {"r²SCAN": 1.19, "PBEsol": 0.9, "RPBE": 0.98}}, "segregation_energy_eV_negative_if_bound": {"r²SCAN": -0.56, "PBEsol": -0.46, "RPBE": -0.47}, "easiest_top_over_the_lowest_state_in_the_perfect_crystal_eV": {"r²SCAN": 0.38, "PBEsol": 0.23, "RPBE": 0.32}, "easiest_direction_less_the_perfect_crystal_eV": {"r²SCAN": 0.08, "PBEsol": 0.05, "RPBE": 0.08}, "agreement": "In r²SCAN and RPBE the activation energy is higher along the boundary. In PBEsol the difference is within 0.05 eV of zero. They span 0.03 eV, or 38% of the largest.", "with_the_segregation_energy_counted": {"about": "That difference plus the segregation energy is the change in the activation energy of the flux of F, while it's dilute and in equilibrium with the perfect crystal. A strongly bound one soon fills its sites, and then gains less.", "easiest_direction_less_the_perfect_crystal_eV": {"r²SCAN": -0.49, "PBEsol": -0.41, "RPBE": -0.39}, "agreement": "The methods agree on the sign. In r²SCAN, PBEsol and RPBE that flux has a lower activation energy along the boundary. They span 0.10 eV, or 20% of the largest."}, "log10_rates": {"about": "The common logarithm of (kT/h) exp(−E/kT), per second, with that activation energy as E. The prefactor is assumed, and entropies and correlation are left out, so it may be off by a few powers of ten.", "at_100_C": {"easiest direction": {"r²SCAN": 0.2, "PBEsol": 3.7, "RPBE": 2.1, "spread": 3.5}, "perfect crystal": {"r²SCAN": 1.3, "PBEsol": 4.2, "RPBE": 3.3, "spread": 2.9}}, "at_400_C": {"easiest direction": {"r²SCAN": 6.1, "PBEsol": 8.1, "RPBE": 7.2, "spread": 2.0}, "perfect crystal": {"r²SCAN": 6.7, "PBEsol": 8.4, "RPBE": 7.8, "spread": 1.7}}}}, "structures": {"of": "F as an interstitial, at the boundary, relaxed in r²SCAN", "cell_A": [[9.8863, 4.6841, 0.0], [0.0, 9.3683, 0.0], [0.0, 0.0, 26.8784]], "boundary_at_z_A": 13.44, "symbols": "Al Al Al Al Al Al Al Al Al Al Al Al Al Al Al Al Al Al Al Al Al Al Al Al Al Al Al Al Al Al Al Al Al Al Al Al Al Al Al Al Al Al Al Al Al Al Al Al Al Al Al Al Al Al Al Al Al Al Al Al Al Al Al Al Al Al Al Al Al Al Al Al Al Al Al Al Al Al Al Al Al Al Al Al Al Al Al Al Al Al Al Al Al Al Al Al Al Al Al Al Al Al Al Al Al Al Al Al Al Al Al Al Al Al Al Al Al Al Al Al Al Al Al Al Al Al Al Al Al Al Al Al Al Al Al Al Al Al Al Al Al Al Al Al Al Al Al Al Al Al Al Al Al Al F", "lowest_form_A": [[2.12, 2.37, 0.0], [0.71, 0.22, 1.34], [0.71, 0.22, 25.54], [3.53, 7.05, 0.0], [2.12, 4.9, 1.34], [2.12, 4.9, 25.54], [4.94, 11.73, 0.0], [3.53, 9.59, 1.34], [3.53, 9.59, 25.54], [6.36, 7.05, 0.0], [4.94, 4.9, 1.34], [4.94, 4.9, 25.54], [7.77, 11.73, 0.0], [6.36, 9.59, 1.34], [6.36, 9.59, 25.54], [9.18, 7.05, 0.0], [7.77, 4.9, 1.34], [7.77, 4.9, 25.54], [10.59, 11.73, 0.0], [9.18, 9.59, 1.34], [9.18, 9.59, 25.54], [3.53, 2.77, 2.46], [2.12, 0.65, 3.7], [2.12, 3.2, 4.88], [0.71, 1.07, 6.1], [3.53, 3.62, 7.29], [2.12, 1.5, 8.52], [2.12, 4.05, 9.7], [0.7, 1.94, 10.92], [3.53, 4.47, 12.1], [2.14, 2.35, 13.44], [3.55, 4.48, 14.78], [0.72, 1.94, 15.94], [2.13, 4.06, 17.17], [2.13, 1.5, 18.35], [3.54, 3.63, 19.58], [0.72, 1.07, 20.77], [2.12, 3.2, 21.99], [2.12, 0.65, 23.17], [3.53, 2.77, 24.42], [4.94, 7.45, 2.46], [3.53, 5.33, 3.7], [3.53, 7.88, 4.88], [2.12, 5.75, 6.1], [4.94, 8.31, 7.3], [3.54, 6.18, 8.52], [3.54, 8.73, 9.7], [2.13, 6.62, 10.95], [4.94, 9.16, 12.1], [3.54, 7.01, 13.44], [4.96, 9.16, 14.77], [2.14, 6.62, 15.92], [3.55, 8.74, 17.17], [3.54, 6.18, 18.35], [4.95, 8.31, 19.58], [2.13, 5.75, 20.77], [3.54, 7.88, 22.0], [3.53, 5.33, 23.17], [4.95, 7.45, 24.42], [6.36, 12.14, 2.46], [4.94, 10.02, 3.71], [4.94, 12.57, 4.88], [3.53, 10.44, 6.11], [6.34, 12.99, 7.28], [4.94, 10.86, 8.52], [4.94, 13.42, 9.71], [3.53, 11.29, 10.96], [6.35, 13.84, 12.09], [4.95, 11.69, 13.43], [6.36, 13.84, 14.79], [3.54, 11.3, 15.92], [4.95, 13.42, 17.17], [4.95, 10.87, 18.35], [6.35, 12.99, 19.6], [3.54, 10.44, 20.77], [4.94, 12.57, 22.0], [4.94, 10.01, 23.17], [6.36, 12.14, 24.42], [7.77, 7.45, 2.46], [6.35, 5.33, 3.7], [6.36, 7.88, 4.88], [4.94, 5.76, 6.11], [7.76, 8.3, 7.29], [6.35, 6.18, 8.52], [6.35, 8.74, 9.71], [4.94, 6.61, 10.96], [7.75, 9.2, 12.08], [6.36, 7.03, 13.44], [7.76, 9.21, 14.79], [4.96, 6.62, 15.92], [6.37, 8.74, 17.17], [6.36, 6.18, 18.36], [7.77, 8.3, 19.58], [4.95, 5.76, 20.77], [6.36, 7.88, 22.0], [6.35, 5.33, 23.17], [7.77, 7.45, 24.42], [9.18, 12.14, 2.46], [7.76, 10.02, 3.71], [7.77, 12.56, 4.88], [6.35, 10.44, 6.1], [9.18, 12.98, 7.27], [7.76, 10.85, 8.5], [7.74, 13.4, 9.64], [6.34, 11.3, 10.95], [9.18, 13.69, 11.89], [7.77, 11.71, 13.44], [9.19, 13.7, 14.99], [6.36, 11.31, 15.92], [7.75, 13.4, 17.24], [7.77, 10.86, 18.38], [9.19, 12.98, 19.6], [6.36, 10.44, 20.77], [7.77, 12.56, 22.0], [7.77, 10.01, 23.17], [9.18, 12.14, 24.42], [10.59, 7.45, 2.46], [9.18, 5.33, 3.71], [9.18, 7.88, 4.88], [7.77, 5.75, 6.1], [10.59, 8.3, 7.29], [9.18, 6.17, 8.5], [9.18, 8.72, 9.68], [7.77, 6.62, 10.93], [10.61, 9.2, 12.08], [9.19, 7.31, 13.44], [10.63, 9.21, 14.79], [7.78, 6.63, 15.94], [9.19, 8.73, 17.19], [9.19, 6.17, 18.37], [10.6, 8.3, 19.58], [7.77, 5.75, 20.77], [9.18, 7.88, 21.99], [9.18, 5.33, 23.17], [10.59, 7.45, 24.42], [12.0, 12.14, 2.46], [10.59, 10.02, 3.71], [10.59, 12.56, 4.88], [9.18, 10.44, 6.1], [12.02, 12.99, 7.28], [10.6, 10.85, 8.5], [10.62, 13.4, 9.64], [9.18, 11.24, 10.88], [12.01, 13.84, 12.09], [10.61, 11.72, 13.44], [12.03, 13.84, 14.78], [9.19, 11.24, 15.99], [10.63, 13.4, 17.23], [10.61, 10.86, 18.38], [12.02, 12.99, 19.6], [9.19, 10.44, 20.77], [10.6, 12.56, 22.0], [10.6, 10.01, 23.17], [12.01, 12.14, 24.42], [-0.69, 0.68, 13.43]], "top_of_the_easiest_route_A": [[2.12, 2.37, 0.0], [0.71, 0.22, 1.34], [0.71, 0.22, 25.54], [3.53, 7.05, 0.0], [2.12, 4.9, 1.34], [2.12, 4.9, 25.54], [4.94, 11.73, 0.0], [3.53, 9.59, 1.34], [3.53, 9.59, 25.54], [6.36, 7.05, 0.0], [4.94, 4.9, 1.34], [4.94, 4.9, 25.54], [7.77, 11.73, 0.0], [6.36, 9.59, 1.34], [6.36, 9.59, 25.54], [9.18, 7.05, 0.0], [7.77, 4.9, 1.34], [7.77, 4.9, 25.54], [10.59, 11.73, 0.0], [9.18, 9.59, 1.34], [9.18, 9.59, 25.54], [3.53, 2.77, 2.46], [2.12, 0.65, 3.71], [2.12, 3.2, 4.89], [0.71, 1.06, 6.12], [3.52, 3.62, 7.29], [2.11, 1.48, 8.53], [2.11, 4.03, 9.7], [0.71, 1.86, 10.96], [3.5, 4.47, 12.1], [2.14, 2.28, 13.44], [3.53, 4.47, 14.77], [0.73, 1.86, 15.91], [2.14, 4.04, 17.17], [2.13, 1.48, 18.34], [3.54, 3.62, 19.58], [0.72, 1.06, 20.76], [2.12, 3.19, 21.99], [2.12, 0.64, 23.16], [3.53, 2.77, 24.42], [4.94, 7.45, 2.46], [3.52, 5.33, 3.71], [3.53, 7.88, 4.89], [2.11, 5.75, 6.12], [4.94, 8.3, 7.28], [3.52, 6.17, 8.53], [3.56, 8.72, 9.68], [2.1, 6.61, 10.99], [5.02, 9.15, 12.09], [3.5, 7.03, 13.43], [5.05, 9.16, 14.78], [2.12, 6.61, 15.88], [3.58, 8.72, 17.2], [3.54, 6.17, 18.35], [4.96, 8.3, 19.59], [2.13, 5.75, 20.76], [3.53, 7.88, 21.99], [3.53, 5.33, 23.16], [4.94, 7.45, 24.42], [6.36, 12.14, 2.46], [4.94, 10.01, 3.71], [4.94, 12.56, 4.88], [3.53, 10.43, 6.11], [6.34, 12.98, 7.27], [4.94, 10.86, 8.51], [4.93, 13.42, 9.7], [3.57, 11.31, 10.93], [6.32, 13.82, 12.1], [4.94, 11.68, 13.44], [6.35, 13.83, 14.78], [3.59, 11.32, 15.94], [4.95, 13.43, 17.18], [4.96, 10.87, 18.36], [6.35, 12.98, 19.6], [3.54, 10.43, 20.76], [4.94, 12.56, 22.0], [4.94, 10.01, 23.16], [6.36, 12.14, 24.42], [7.77, 7.46, 2.46], [6.35, 5.33, 3.71], [6.36, 7.88, 4.88], [4.94, 5.75, 6.11], [7.77, 8.3, 7.29], [6.34, 6.18, 8.51], [6.36, 8.72, 9.69], [4.92, 6.6, 10.96], [7.78, 9.13, 12.09], [6.34, 6.99, 13.44], [7.81, 9.13, 14.79], [4.94, 6.6, 15.91], [6.38, 8.73, 17.19], [6.35, 6.18, 18.36], [7.78, 8.3, 19.58], [4.95, 5.75, 20.77], [6.36, 7.87, 22.0], [6.36, 5.33, 23.17], [7.77, 7.45, 24.42], [9.18, 12.14, 2.46], [7.77, 10.01, 3.71], [7.77, 12.56, 4.89], [6.36, 10.43, 6.11], [9.18, 12.98, 7.3], [7.77, 10.84, 8.52], [7.71, 13.39, 9.62], [6.36, 11.29, 10.94], [9.02, 13.85, 11.9], [7.72, 11.61, 13.43], [9.04, 13.86, 14.97], [6.38, 11.29, 15.94], [7.73, 13.39, 17.25], [7.78, 10.85, 18.35], [9.2, 12.98, 19.58], [6.37, 10.43, 20.77], [7.78, 12.56, 21.99], [7.77, 10.01, 23.16], [9.18, 12.14, 24.42], [10.59, 7.45, 2.46], [9.18, 5.33, 3.71], [9.18, 7.88, 4.89], [7.77, 5.75, 6.11], [10.59, 8.3, 7.3], [9.18, 6.16, 8.53], [9.18, 8.7, 9.7], [7.73, 6.62, 10.94], [10.6, 9.03, 12.07], [9.13, 7.06, 13.44], [10.62, 9.03, 14.81], [7.74, 6.62, 15.93], [9.2, 8.71, 17.17], [9.19, 6.16, 18.35], [10.6, 8.3, 19.58], [7.78, 5.75, 20.76], [9.19, 7.87, 21.99], [9.18, 5.33, 23.16], [10.6, 7.45, 24.42], [12.0, 12.14, 2.46], [10.59, 10.01, 3.71], [10.59, 12.56, 4.89], [9.18, 10.43, 6.12], [12.0, 12.98, 7.3], [10.59, 10.86, 8.54], [10.61, 13.4, 9.74], [9.17, 11.26, 10.98], [12.21, 13.88, 12.05], [10.6, 11.33, 13.44], [12.24, 13.88, 14.82], [9.19, 11.26, 15.9], [10.63, 13.39, 17.14], [10.6, 10.86, 18.33], [12.02, 12.98, 19.58], [9.19, 10.43, 20.76], [10.6, 12.56, 21.99], [10.6, 10.01, 23.16], [12.01, 12.14, 24.42], [0.15, -0.53, 13.43]]}, "run_times": ["search for forms and paths on the learned potential PET-MAD, 30 runs (107 to 155 atoms): 2 to 2,353 s each on 8 vCPUs (AMD EPYC, Intel Xeon).", "search for forms and paths on the learned potential PET-MAD, 2 runs (153 to 155 atoms): 2,151 to 8,125 s each on 16 vCPUs (AMD EPYC).", "force constants on the learned potential PET-MAD, from which DFT's optimiser starts, 25 runs (153 to 155 atoms): 40 to 338 s each on 8 vCPUs (AMD EPYC, Intel Xeon).", "r²SCAN relaxations of forms, paths and saddles in the DFT code, 32 runs (153 to 155 atoms): 9 to 238 s each on one H100.", "r²SCAN single point, with a search for lower electronic states, in the DFT code, 24 runs (153 to 155 atoms): 22 to 27 s each on one H100.", "PBEsol stresses of the perfect crystal, for its lattice, in the DFT code (1 atoms): 4 s on 16 vCPUs (AMD EPYC).", "PBEsol single point, with a search for lower electronic states, in the DFT code, 11 runs (107 to 155 atoms): 15 to 26 s each on one H100.", "RPBE stresses of the perfect crystal, for its lattice, in the DFT code (1 atoms): 4 s on 16 vCPUs (AMD EPYC).", "RPBE single point, with a search for lower electronic states, in the DFT code, 10 runs (153 to 155 atoms): 17 to 24 s each on one H100.", "r²SCAN relaxations of forms, paths and saddles in the DFT code, 10 runs (107 to 109 atoms): 70 to 325 s each on 8 vCPUs (AMD EPYC).", "r²SCAN single point, with a search for lower electronic states, in the DFT code (108 atoms): 18 s on one H200.", "PBEsol single point, with a search for lower electronic states, in the DFT code, 2 runs (107 to 108 atoms): 12 to 13 s each on one H200.", "RPBE single point, with a search for lower electronic states, in the DFT code, 3 runs (107 to 108 atoms): 12 to 16 s each on one H200.", "r²SCAN single point, with a search for lower electronic states, in the DFT code, 2 runs (107 atoms): 98 to 104 s each on 16 vCPUs (AMD EPYC).", "r²SCAN single point, with a search for lower electronic states, in the DFT code, 3 runs (108 to 109 atoms): 141 to 145 s each on 8 vCPUs (AMD EPYC).", "PBEsol single point, with a search for lower electronic states, in the DFT code, 3 runs (108 to 109 atoms): 65 to 68 s each on 8 vCPUs (AMD EPYC).", "RPBE single point, with a search for lower electronic states, in the DFT code, 3 runs (108 to 109 atoms): 78 to 82 s each on 8 vCPUs (AMD EPYC)."]}